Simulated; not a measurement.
{"formula": "Cu3Zn3Ga", "space_group": "Cmmm", "property": "Bader charges", "method": {"name": "r²SCAN, with Bader's analysis of the density", "program": "our DFT code", "known_error": "In our tests on over 100 crystals, our DFT code's and VASP's mean charges of an element differed by 0.01 e in the median, and by about 0.3 e at most, in perchlorates, where our DFT code's match a calculation with all the electrons."}, "notes": ["Sites are numbered by element in the order of the structure's list, and are given only where an element's atoms differ by 0.05 e or more.", "A Bader charge is not an oxidation state: in a salt it's usually smaller, and in an alloy it also counts how the atoms share the space.", "Our own script averages the atoms' charges, and gives any maximum of the density on a bond between two like atoms of a non-metal or metalloid to those atoms.", "Electrons between the atoms, as in an electride, count as an atom's unless the density has a maximum there."], "structure": {"cell": {"a": 8.294, "b": 8.322, "c": 5.494}, "sites": [["Cu", "4k", 0, 0, 0.256], ["Cu", "8m", 0.25, 0.25, 0.2496], ["Zn", "4g", 0.2651, 0, 0], ["Zn", "4h", 0.2726, 0, 0.5], ["Zn", "4i", 0, 0.2655, 0], ["Ga", "4j", 0, 0.269, 0.5]], "relaxed_in": "r²SCAN", "starting_structure": "a calculated one from the Alexandria database"}, "values": {"mean_charges_e": {"Cu": -0.2, "Zn": 0.17, "Ga": 0.11}, "charges_of_unlike_sites_e": {"Cu1": -0.16, "Cu2": -0.23}, "mean_basin_volumes_Å3": {"Cu": 12.9, "Zn": 13.7, "Ga": 15.1}}, "ground_state": {"method": "r²SCAN", "program": "our DFT code", "energy_above_hull_meV_per_atom": 57, "magnetic_order": "none"}, "run_times": {"this_property": ["Our DFT code, r²SCAN single point with Bader charges (14 atoms, 432 k-points): 38 s on 16 vCPUs (Intel Xeon)."]}}